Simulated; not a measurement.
{"formula": "Rb3AgSi4", "space_group": "Pmmn", "property": "relaxed structure and formation energy", "method": {"name": "r²SCAN", "program": "dft", "known_error": "On alloys and other crystals with few anions or none in our tests, it missed measured formation enthalpies by 0.05 eV per atom and volumes by 1.5% on average. Its competing phases and elements may have used any of our builds. Put on one zero, their energies agreed within 0.13 meV per atom in nine of ten, but about one magnetic run in fifty ended in another state."}, "notes": ["A learned potential took the relaxation's first steps, and DFT finished it. No distortion of lower symmetry was looked for, except any that an order of spins or orbitals brings, so the crystal may be unstable against one.", "The hull is built from a list of measured and predicted phases of these elements, in the same method. Most of those were relaxed by a learned potential and then loosely by DFT, which in a few left the potential's cell as it was.", "In our tests the cohesive energies of 22 transition metals missed by 0.4 eV per atom on average, and a compound carries its elements' errors in proportion.", "A label such as Rb1 counts that element's sites, in the structure's order.", "The formation energy is relative to bcc Rb, fcc Ag and diamond Si.", "Our list of phases has no other structure of this formula, so none was compared.", "In an intermetallic compound, boride, carbide or silicide of a transition metal, the gap in r²SCAN can be too wide as well as too narrow."], "structure": {"origin_choice": 2, "cell": {"a": 6.913, "b": 12.326, "c": 6.055}, "sites": [["Rb", "2a", 0.25, 0.25, 0.072], ["Rb", "4e", 0.25, 0.0186, 0.6622], ["Ag", "2b", 0.25, 0.75, 0.807], ["Si", "4e", 0.25, 0.6464, 0.1752], ["Si", "4f", 0.5674, 0.25, 0.5649]], "relaxed_in": "r²SCAN", "before_relaxation": {"source": "a calculated one, made by putting other elements into a structure from the Materials Project or the Crystallography Open Database and relaxing it with the learned potential PET-OMat", "space_group": "Pmmn", "origin_choice": 2, "cell": {"a": 6.866, "b": 12.525, "c": 6.103}, "sites": [["Rb", "2a", 0.25, 0.25, 0.0741], ["Rb", "4e", 0.25, 0.0156, 0.6662], ["Ag", "2b", 0.25, 0.75, 0.8028], ["Si", "4e", 0.25, 0.6467, 0.1731], ["Si", "4f", 0.5622, 0.25, 0.5693]]}}, "values": {"formation_energy_eV_per_atom": -0.114, "energy_above_hull_meV_per_atom": 0, "cohesive_energy_eV_per_atom": 3.09, "band_gap_eV": 1.44, "gap_is_direct": false, "least_direct_gap_eV": 1.62, "density_g_per_cm3": 3.07, "volume_Å3_per_atom": 32.25, "magnetic_order": "none", "dimensions_of_bonding": 3, "is_polar": false, "nearest_neighbours_Å": {"Si–Si": 2.39, "Ag–Si": 2.57, "Rb–Ag": 3.42}, "neighbours": {"Rb1": "2 Ag at 3.53 Å, 8 Si (2 at 3.70, 2 at 3.77 and 4 at 3.98 Å) and 4 Rb (2 at 3.78 and 2 at 4.57 Å)", "Rb2": "1 Ag at 3.42 Å, 8 Si at 3.58 to 3.92 Å and 4 Rb (1 at 3.78, 2 at 4.00 and 1 at 4.57 Å)", "Ag": "4 Si (2 at 2.57 and 2 at 2.58 Å) and 4 Rb (2 at 3.42 and 2 at 3.53 Å)", "Si1": "3 Si (2 at 2.39 and 1 at 2.55 Å), 1 Ag at 2.57 Å and 6 Rb at 3.58 to 3.98 Å", "Si2": "3 Si (2 at 2.39 and 1 at 2.53 Å), 1 Ag at 2.58 Å and 6 Rb at 3.65 to 3.80 Å"}, "lowest_mixture_of_other_formulas": [{"formula": "RbSi", "space_group": "P-43n", "share_of_atoms": 0.75, "formation_energy_eV_per_atom": -0.127, "structure_is_from": "the Materials Project"}, {"formula": "Ag", "share_of_atoms": 0.125}, {"formula": "Si", "share_of_atoms": 0.125}], "energy_above_that_mixture_meV_per_atom": -19}, "notes_on_the_results": {"notes": ["The relaxed crystal is itself among the listed phases, one built by analogy with a form of Rb₃AuGe₄.", "No moments survive from a start with parallel spins.", "The band gap is indirect, from the zone-boundary point k = (0.5, 0.5, 0.5) to the zone-boundary point k = (0.5, 0.5, 0). The least direct gap lies at a point near k = (0.39, 0.46, 0). Here k is in the reciprocal axes of the conventional cell."]}, "run_times": {"relaxation_and_ground_state": ["The learned potential PET-MAD, first guess at the structure, which DFT may not use (16 atoms): 14 s on 4 vCPUs (AMD EPYC).", "r²SCAN single point, 2 runs (16 atoms): 35 s (18 k-points, spin-polarised) and 51 s (72 k-points) on 4 vCPUs.", "r²SCAN relaxation (16 atoms, 18 k-points, 6 steps): 15 s on 4 vCPUs (Intel Xeon).", "r²SCAN single point with band energies, 3 runs (16 atoms, 16 k-points): from 17 s (bands at 32 k-points) to 57 s (bands at 44 k-points) on 4 vCPUs, summing to 1.9 min.", "Together these used 15 vCPU-minutes."]}}